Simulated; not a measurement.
{"formula": "Ti8Al4CO3", "space_group": "P-3m1", "property": "surface energy and work function", "of": {"face": "(0 0 0 1)", "terminations": ["Al, with Ti at 2.19 Å, O at 3.46 Å, Ti at 4.75 Å, Al at 6.94 Å, Ti at 9.13 Å, O at 10.42 Å, Ti at 11.71 Å, Al at 13.90 Å and Ti at 16.10 Å beneath it as cut", "Ti, with C at 1.18 Å beneath it as cut"]}, "method": {"name": "r²SCAN on a slab", "program": "dft", "known_error": "In our r²SCAN tests, work functions were 0.2 eV too low on average and up to 0.7 (37 faces of 16 crystals), and five elements' mean surface energies within 21% of measurement; compounds' are untested."}, "notes": ["The surface stress is rough: in our test on one face of a metal, it went from 0.8 to 1.9 N/m with the mesh and the thickness.", "The cut breaks 39.8 Ti–Al (2.87 Å) bonds per nm², for the two new faces together.", "The slab's two sides differ, so its energy and stress are their means, and any pair of numbers is in the order of the terminations.", "The slab is bare and stoichiometric. A learned potential (PET-OMat) chose its cut and starting positions, from which r²SCAN relaxed it, with its middle held. A reconstruction may have been missed, and no other thickness was tried."], "values": {"mean_surface_energy_J_per_m2": 2.23, "work_function_eV": [4.26, 4.69], "mean_tensile_surface_stress_averaged_over_directions_N_per_m": 3.0, "outer_atoms_move_out_from_slab_middle_A": [{"Al": 0.02}, {"Ti": 0.0}]}, "structure": {"cell": {"a": 2.949, "c": 27.817}, "sites": [["Ti", "2d", "1/3", "2/3", 0.0424], ["Ti", "2d", "1/3", "2/3", 0.2039], ["Ti", "2d", "1/3", "2/3", 0.5464], ["Ti", "2d", "1/3", "2/3", 0.7039], ["Al", "2d", "1/3", "2/3", 0.3749], ["Al", "2d", "1/3", "2/3", 0.8747], ["C", "1a", 0, 0, 0], ["O", "1b", 0, 0, 0.5], ["O", "2c", 0, 0, 0.2499]], "relaxed_in": "r²SCAN", "starting_structure": "a calculated one, made by putting other elements into a structure from the Materials Project or the Crystallography Open Database and relaxing it with the learned potential PET-OMat", "slab": {"atoms": 16, "thickness_A": 27.8, "surface_cell": {"a": 2.95, "b": 2.95, "gamma": 120.0}}}, "ground_state": {"method": "r²SCAN", "program": "dft", "energy_above_hull_meV_per_atom": 73, "magnetic_order": "none"}, "notes_on_the_results": {"notes": ["Another cut of this face gives 1.84 J/m²."]}, "run_times": {"this_property": ["The learned potential PET-OMat, first guess at the structure, which DFT may not use (16 atoms): 14 s on 4 vCPUs (Intel Xeon).", "The learned potential PET-OMat, screening and relaxations of candidate slabs, 3 runs (at most 112 atoms): from 44 s (1 face) to 4.1 min (16 faces) on 16 vCPUs (AMD EPYC), summing to 5.7 min.", "r²SCAN relaxation in a fixed cell, 4 runs (cell with vacuum, 5 steps): from 23 s (16 atoms, 169 k-points) to 2.7 min (80 atoms, 26 k-points) on 16 vCPUs, summing to 4.5 min.", "r²SCAN single point, 8 runs: from 10 s (16 atoms, 1,083 k-points) to 5.1 min (80 atoms, 38 k-points, cell with vacuum) on 16 vCPUs, summing to 13 min.", "Together these used 6.3 vCPU-hours.", "These runs were for 4 cuts of its faces together."]}}